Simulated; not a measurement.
{"formula": "BaRuOF4", "space_group": "Pbcm", "property": "band gap and magnetic moments under pressure", "method": {"name": "r²SCAN, from cells of slightly less and more volume with the shape and atoms relaxed, at 0 K", "program": "dft", "known_error": "In our tests of r²SCAN on nine mostly stiff crystals without moments, the gap's dE/d ln V was on average 1.0 eV from the measured one and its dE/dP 7 meV per GPa, though a soft crystal's error per GPa can be many times that, and those tests say nothing of a magnet's slopes."}, "notes": ["The remaining notes are on the crystal's structure and ground state.", "r²SCAN can choose the wrong magnetic order, or give one to a crystal that really has none."], "caution": "Some of these results are doubtful; see the notes after them.", "structure": {"cell": {"a": 5.092, "b": 13.908, "c": 5.58}, "sites": [["Ba", "4d", 0.2372, 0.0922, 0.25], ["Ru", "4d", 0.1803, 0.8244, 0.25], ["O", "4c", 0.9584, 0.25, 0], ["F", "4d", 0.1254, 0.413, 0.25], ["F", "4d", 0.4909, 0.2559, 0.25], ["F", "8e", 0.3161, 0.5804, 0.5079]], "relaxed_in": "r²SCAN", "starting_structure": "a guess, made by putting other elements into another crystal's structure, and relaxing or resizing it with learned potentials"}, "values": {"gap_slope_with_pressure_meV_per_GPa": 9.8, "gap_slope_with_log_volume_eV": -0.52, "least_direct_gap_slope_with_log_volume_eV": -0.43, "log_moment_slope_with_log_volume": 0.04, "hydrostatic_bulk_modulus_GPa": 53.1}, "ground_state": {"method": "r²SCAN", "program": "dft", "energy_above_hull_meV_per_atom": 7, "band_gap_eV": 0.59, "magnetic_order": "antiferromagnetic"}, "notes_on_the_results": {"notes": ["With 2% less and more volume (steps of 0.02 in ln V), and the shape and atoms relaxed, in the same magnetic order, the pressure changes by +1.14 and −0.98 GPa, which is a bulk modulus of 53.1 GPa. Each 1% of volume changes a by 0.86%, b by 0.09% and c by 0.05%.", "The r²SCAN gap changes by +11 meV when squeezed and by −10 meV when stretched, so dE/d ln V is −0.52 eV and dE/dP is 9.8 meV per GPa.", "The least direct gap changes by +9 meV when squeezed and by −8 meV when stretched, so its dE/d ln V is −0.43 eV and its dE/dP is 8.0 meV per GPa.", "The integral of the spin density's size, which is 0.25 μB per atom, changes by −0.14% when squeezed and by +0.02% when stretched, so d ln m/d ln V is 0.04.", "A slope of under 1 eV in the volume is within the method's error, so even its sign is unsure.", "The remaining notes are on the crystal's structure and ground state.", "In its magnetic order, a distortion strains the crystal by up to 0.5% and shifts atoms by up to 0.02 Å, which is averaged out in the structure that is given.", "Without a U, the gap in r²SCAN of a compound with moments on an open d shell can be several times too narrow.", "The ground state leaves out spin–orbit coupling, which is strong on Ru, and can change or remove the moments, and with them the order and any gap."]}, "run_times": {"this_property": ["r²SCAN relaxation in a fixed cell, 7 runs (56 atoms, 60 k-points, spin-polarised): from 2.2 min (1 step) to 4.4 min (7 steps) on 16 vCPUs (Intel Xeon), summing to 23 min.", "r²SCAN single point with band energies, 3 runs (56 atoms, 60 k-points, bands at 50 k-points, spin-polarised): 55 to 73 s each on 16 vCPUs (AMD EPYC), summing to 3.1 min.", "Together these used 6.9 vCPU-hours."]}}